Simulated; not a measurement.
{"formula": "PdSO4", "space_group": "C2/c", "property": "lattice thermal conductivity", "of": {"temperature_K": 300}, "method": {"name": "the phonons' Boltzmann equation with three-phonon, four-phonon and isotope scattering, and wave-like tunnelling between branches, on forces from r²SCAN", "program": "The DFT code, phono3py 4.13 and FourPhonon 1.3, with our own scripts for the force constants", "known_error": "In our test of r²SCAN near 300 K on 44 crystals that are bonded in three dimensions, it lay typically 13% above single crystals' measured values and 50% above polycrystals', and one in ten was off by a factor of 2."}, "notes": ["The crystal is taken as perfectly ordered, and any mixing of its elements on one kind of site, as in a solid solution, would usually lower the conductivity, and greatly if their masses differ widely.", "The conductivity is a mean over directions, for the perfect lattice as it is at 0 K, whether or not that survives to this temperature.", "The force constants were fitted to the forces in 118 randomly displaced supercells, with Born charges found by perturbation theory with r²SCAN.", "The strongest bonds set the cubic forces' share, which says little of a loosely held atom.", "The carriers' medians are weighted by the heat that each mode carries, and that of the free path needn't be the product of the other two. These medians follow whichever modes still carry the heat, so more scattering can raise them.", "The carriers' speed along a direction is only its part that way, and the figures that name no direction are of the mean.", "Branches are counted from the lowest at each wavevector.", "The phonons' mesh has 686 wavevectors, and a listed mode's share of the heat is that of all its equivalent wavevectors together. The modes nearest Γ also stand for the longer waves that the mesh misses, so their shares, and those of the lowest frequencies, depend on the mesh. The four-phonon rates are sampled at random, so the lifetime and share of a mode that is scattered mostly that way can be far off.", "Tunnelling between branches is in the conductivity, and is left out of the shares of the heat and of the medians.", "The grains' walls are taken to scatter every phonon. The values by axis within one grain have the bulk crystal's tunnelling.", "An element's sites are numbered in the order in which the structure lists them.", "Wavevectors q are in the reciprocal axes of the conventional cell.", "The remaining notes are on the crystal's structure and ground state.", "In our tests on compounds of Rh, Ir, Pd, Pt or Au with oxygen or a halogen, the gap in r²SCAN was typically 30 to 50% narrower than HSE06's, which may itself be too wide."], "caution": "Some of these results are doubtful; see the notes after them.", "structure": {"cell": {"a": 7.471, "b": 6.02, "c": 7.691, "beta": 99.67}, "sites": [["Pd", "4c", 0.25, 0.25, 0], ["S", "4e", 0, 0.0779, 0.25], ["O", "8f", 0.0135, 0.2173, 0.0932], ["O", "8f", 0.1682, 0.0577, 0.7856]], "relaxed_in": "r²SCAN", "starting_structure": "a calculated one from the Materials Project"}, "values": {"conductivity_W_per_m_K": 7.0, "conductivity_by_axis_W_per_m_K": {"a": 9.2, "b": 4.0, "c": 8.2}, "principal_conductivities_W_per_m_K": [4.0, 7.8, 9.4], "isotopically_pure_conductivity_W_per_m_K": 7.1, "conductivity_in_100_nm_grains_W_per_m_K": 4.7, "conductivity_by_axis_within_one_100_nm_grain_W_per_m_K": {"a": 6.2, "b": 2.6, "c": 5.5}, "frequency_below_which_heat_is_carried_in_100_nm_grains_cm-1": {"50%": 71, "90%": 183}, "percent_of_heat_by_the_lowest_three_branches_in_100_nm_grains": 58, "lattice_thermal_diffusivity_mm2_per_s": 3.7, "isochoric_heat_capacity_MJ_per_m3_K": 1.89, "heat_carriers": {"median_free_path_nm": 38, "median_speed_km_per_s": 2.6, "median_lifetime_ps": 12, "percent_of_heat_capacity_that_carries_half_the_heat": 1.8}, "heat_carriers_along_the_best_direction": {"median_speed_km_per_s": 2.3, "median_lifetime_ps": 17, "percent_of_heat_capacity_that_carries_half_the_heat": 0.85}, "heat_carriers_along_the_worst_direction": {"median_speed_km_per_s": 1.7, "median_lifetime_ps": 13, "percent_of_heat_capacity_that_carries_half_the_heat": 0.79}, "frequency_below_which_heat_is_carried_cm-1": {"50%": 48, "90%": 155}, "percent_of_heat_by_frequency_cm-1": {"0 to 25": 16, "25 to 50": 35, "50 to 75": 16, "75 to 100": 7, "100 to 125": 8, "125 to 150": 7, "150 to 175": 4, "175 to 200": 2, "200 to 225": 1, "over 225": 4}, "percent_of_heat_by_branch": {"1": 25, "2": 26, "3": 20, "4": 5, "5": 6, "6": 6, "7 to 36": 13}, "modes_that_carry_the_most_heat": [{"branch": 3, "at": "q = (1/7, 0, 0)", "equivalent_wavevectors": 2, "frequency_cm-1": 28, "speed_km_per_s": 5.1, "lifetime_ps": 77, "percent_of_heat": 3.5}, {"branch": 3, "at": "q = (0, 0, 1/7)", "equivalent_wavevectors": 2, "frequency_cm-1": 28, "speed_km_per_s": 5.5, "lifetime_ps": 44, "percent_of_heat": 2.2}, {"branch": 2, "at": "q = (0, 1/7, 0)", "equivalent_wavevectors": 2, "frequency_cm-1": 20, "speed_km_per_s": 2.5, "lifetime_ps": 120, "percent_of_heat": 1.8}, {"branch": 2, "at": "q = (1/7, 1/7, 0)", "equivalent_wavevectors": 4, "frequency_cm-1": 27, "speed_km_per_s": 3.4, "lifetime_ps": 42, "percent_of_heat": 1.7}, {"branch": 3, "at": "q = (1/7, 1/7, −1/7)", "equivalent_wavevectors": 4, "frequency_cm-1": 51, "speed_km_per_s": 5.1, "lifetime_ps": 18, "percent_of_heat": 1.5}, {"branch": 2, "at": "q = (1/7, 0, −1/7)", "equivalent_wavevectors": 2, "frequency_cm-1": 21, "speed_km_per_s": 2.7, "lifetime_ps": 100, "percent_of_heat": 1.3}, {"branch": 1, "at": "q = (0, 1/7, 1/7)", "equivalent_wavevectors": 4, "frequency_cm-1": 15, "speed_km_per_s": 2.4, "lifetime_ps": 60, "percent_of_heat": 1.2}, {"branch": 1, "at": "q = (0, 0, 1/7)", "equivalent_wavevectors": 2, "frequency_cm-1": 13, "speed_km_per_s": 2.1, "lifetime_ps": 160, "percent_of_heat": 1.1}], "heat_capacity_weighted_anharmonic_linewidth_percent_of_frequency": 2.2, "cubic_forces_at_classical_thermal_displacements_percent_of_harmonic": 14, "four_phonon_percent_of_heat_carrying_phonons_scattering": 31, "tunnelling_percent_of_conductivity": 3}, "ground_state": {"method": "r²SCAN", "program": "dft", "energy_above_hull_meV_per_atom": 9, "magnetic_order": "none"}, "notes_on_the_results": {"notes": ["The direction of the lowest principal value lies along b.", "The conductivity would be 63% higher without four-phonon scattering, and 1% lower in the relaxation-time approximation. The rise without four-phonon scattering is more than those collisions' share suggests, partly since it rests on modes with little other scattering, which are sampled coarsely.", "Our own correction for the longest sound waves, which phono3py's mesh samples poorly, gives 11% of the conductivity.", "Tunnelling isn't calculated again for the mean values without four-phonon scattering, with one isotope of each element and in grains, but is held at 0.24 W/(m K).", "By the fitted force constants, the lowest optical mode at Γ is 109 cm⁻¹, with 84% of its kinetic energy on O (78% on O2) and 16% on S; and the lowest mode of the waves that double the cell, at q = (1/2, 1/2, 0), is 18 cm⁻¹, with 46% of its kinetic energy on O (27% on O2 and 19% on O1), 32% on Pd and 21% on S. Under 40 cm⁻¹ the fit can be off by tens of cm⁻¹, and can hide a weak instability.", "In its harmonic spectrum, by frozen waves, a mode at Γ or on the zone's boundary is too soft, beside the calculation's noise, to be sure of its frequency or that it's real.", "The remaining notes are on the crystal's structure and ground state.", "The crystal lies 9 meV per atom above another structure of this formula, one from OQMD in space group P4_2/m."]}, "run_times": {"this_property": ["Drawing of randomly displaced supercells: 2 s on 4 vCPUs (AMD EPYC).", "r²SCAN single point, 94 runs: from 7 s (36 atoms, 18 k-points) to 29 s (60 atoms, 12 k-points) on 16 vCPUs, summing to 19 min.", "r²SCAN single point, 28 runs: from 17 s (36 atoms, 12 k-points) to 27 s (48 atoms, 2×2×2 k-mesh) on 4 vCPUs (AMD EPYC), summing to 10 min.", "r²SCAN DFPT permittivity and Born charges with their ground state (12 atoms, 147 k-points, further k-points of its own for the field's response): 57 s on 4 vCPUs (Intel Xeon 6975P-C).", "phono3py and FourPhonon, phonon Boltzmann transport with three-phonon scattering and randomly sampled four-phonon processes, after a fit of force constants to given forces (12 atoms, 686 three-phonon q-points): 5.5 min on 16 vCPUs (AMD EPYC).", "Together these used 7.2 vCPU-hours."]}}